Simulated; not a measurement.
{"material": "amorphous B₀.₆Ti₀.₄O₁.₇ on GaAs", "family": "amorphous insulators on silicon, germanium and other cubic channels", "design": {"channel": "GaAs", "host": "B", "guest": "Ti", "share": 0.4, "nitrogen": 0}, "what": "one periodic stack of amorphous B₀.₆Ti₀.₄O₁.₇ and GaAs(001), with two interfaces", "formula": "Ga48Ti23As40B34O109", "method": "A stack is periodic, with two abrupt interfaces on GaAs(001), and has no native oxide, interlayer, hydrogen or fixed charge. Both of the channel's faces end in Ga. The insulator has just enough extra anions to take the electrons of the faces' cut bonds. The insulator was melted and quenched between the faces by the learned potential PET-MAD, with every mass set to 25 u, under restraints that keep the channel whole, its back bonds free of anions, the anions apart and the film unpolarised. Then r²SCAN relaxed it for up to about eight steps at one k-point, with the channel's inner planes held, and lined up the two sides by the potentials at their atoms. The insulator's edges are medians over 6 cells of the glass alone, which PET-MAD quenched and r²SCAN relaxed. They are from PBE0 with 1/ε∞ of exact exchange, in one snapshot of PET-MAD's zero-point and 300 K vibrations. The channel's edges are HSE06's at r²SCAN's lattice, with the valence edge raised as spin–orbit coupling raises r²SCAN's. The code is our DFT code, but for the channel's lattice and spin–orbit shift and the glass's ε∞, which are VASP's.", "check_against_measurements": {"summary": "This method failed its check, against internal photoemission from one group on 12 channels and photoemission from seven groups on silicon. Between channels, a change in the insulator's conduction edge over the channel's valence edge was 0.68 eV off (root mean square), where 0.5 was allowed and predicting no change gives 0.70. A change of insulator was 0.69 eV off for electrons, against 0.64, and 0.87 for holes, against 0.92. Without silica, both were about twice as far off as predicting no change. Against internal photoemission, the conduction edges of insulators other than silica lay 0.5 eV too low on silicon, on average, and 0.5 eV too high on germanium. Barriers for holes were 0.7 eV too high on average, and Al₂O₃'s and HfO₂'s on silicon 0.9 to 2.3 eV too high. Nine of the alloy channels weren't compared, SiGe among them. The channel's gap, which the barrier for electrons subtracts, is unchecked, as are the density, the permittivity and the bonds.", "properties": {}}, "caveats": ["The potential feels no long-range field, and it sets where the ions near the interface end up, and so the interface's dipole. Melting eight pairs again in r²SCAN moved their mean barriers by up to 0.7 eV, and the standard errors leave that out.", "A stack has a gap if r²SCAN gives it over 0.3 eV at its one k-point. The others are averaged in, and the mean is unsound if they are the majority.", "By our own rule, a cell is partly crystallised if its cations' strongest Bragg peak is over half a perfect crystal's. Glassy ones have 0.15 to 0.4 of it, and some lie between.", "The hybrid's gaps of these glasses can miss those of real films by about 2 eV either way. Silica's is 9.9 eV against a measured 8.9 (Afanas'ev and Stesmans, 2000)."], "this_stack": {"electron_barrier_ev": 1.755, "hole_barrier_ev": 3.542, "r2scan_gap_at_one_k_point_ev": 1.607}, "mean_of_all_stacks": {"electron_barrier_ev": 1.27, "hole_barrier_ev": 4.026, "percent_with_a_gap": 90.0}, "partly_crystallised": false, "strongest_bragg_peak_of_the_cations": 0.164, "mean_atom_of_the_channel_faces": {"bonds_to_insulator_anions": 1.938, "bonds_to_insulator_cations": 0.125, "bonds_along_the_face": 0.0, "share_with_under_four_bonds": 0.062}, "largest_force_left_ev_angstrom": 0.336, "quench_ps": 13.8, "structure_from_learned_potential": {"lattice_angstrom": [[11.336, 0.0, 0.0], [0.0, 11.336, 0.0], [0.0, 0.0, 35.157]], "sites_fractional": [["Ga", 0.9737, 0.9637, 0.4056], ["Ga", 0.272, 0.2715, 0.4054], ["Ga", 0.9894, 0.4907, 0.4057], ["Ga", 0.2613, 0.7752, 0.3949], ["Ga", 0.4751, 0.988, 0.404], ["Ga", 0.7672, 0.2646, 0.395], ["Ga", 0.4729, 0.4851, 0.4006], ["Ga", 0.7737, 0.7583, 0.4039], ["As", 0.1231, 0.3723, 0.3652], ["As", 0.3707, 0.1269, 0.3633], ["As", 0.1186, 0.8849, 0.36], ["As", 0.3748, 0.6287, 0.3597], ["As", 0.6226, 0.3817, 0.3618], ["As", 0.8789, 0.1161, 0.3634], ["As", 0.6199, 0.8687, 0.3667], ["As", 0.8842, 0.627, 0.362], ["Ga", 0.0013, 0.2495, 0.3232], ["Ga", 0.2501, 0.0054, 0.3218], ["Ga", 0.0042, 0.7497, 0.3213], ["Ga", 0.2441, 0.4991, 0.323], ["Ga", 0.4998, 0.2478, 0.3227], ["Ga", 0.7433, 0.9969, 0.3242], ["Ga", 0.503, 0.7515, 0.322], ["Ga", 0.7541, 0.5044, 0.3225], ["As", 0.125, 0.125, 0.2821], ["As", 0.375, 0.375, 0.2821], ["As", 0.125, 0.625, 0.2821], ["As", 0.375, 0.875, 0.2821], ["As", 0.625, 0.125, 0.2821], ["As", 0.875, 0.375, 0.2821], ["As", 0.625, 0.625, 0.2821], ["As", 0.875, 0.875, 0.2821], ["Ga", 0.0, 0.0, 0.2418], ["Ga", 0.25, 0.25, 0.2418], ["Ga", 0.0, 0.5, 0.2418], ["Ga", 0.25, 0.75, 0.2418], ["Ga", 0.5, 0.0, 0.2418], ["Ga", 0.75, 0.25, 0.2418], ["Ga", 0.5, 0.5, 0.2418], ["Ga", 0.75, 0.75, 0.2418], ["As", 0.125, 0.375, 0.2015], ["As", 0.375, 0.125, 0.2015], ["As", 0.125, 0.875, 0.2015], ["As", 0.375, 0.625, 0.2015], ["As", 0.625, 0.375, 0.2015], ["As", 0.875, 0.125, 0.2015], ["As", 0.625, 0.875, 0.2015], ["As", 0.875, 0.625, 0.2015], ["Ga", 0.0, 0.25, 0.1612], ["Ga", 0.25, 0.0, 0.1612], ["Ga", 0.0, 0.75, 0.1612], ["Ga", 0.25, 0.5, 0.1612], ["Ga", 0.5, 0.25, 0.1612], ["Ga", 0.75, 0.0, 0.1612], ["Ga", 0.5, 0.75, 0.1612], ["Ga", 0.75, 0.5, 0.1612], ["As", 0.125, 0.125, 0.1209], ["As", 0.375, 0.375, 0.1209], ["As", 0.125, 0.625, 0.1209], ["As", 0.375, 0.875, 0.1209], ["As", 0.625, 0.125, 0.1209], ["As", 0.875, 0.375, 0.1209], ["As", 0.625, 0.625, 0.1209], ["As", 0.875, 0.875, 0.1209], ["Ga", 0.9911, 0.0074, 0.082], ["Ga", 0.2454, 0.2545, 0.083], ["Ga", 0.9965, 0.5032, 0.0795], ["Ga", 0.2462, 0.75, 0.0824], ["Ga", 0.5012, 0.0023, 0.0816], ["Ga", 0.7477, 0.2529, 0.0791], ["Ga", 0.5047, 0.5012, 0.08], ["Ga", 0.7484, 0.7468, 0.0794], ["As", 0.1209, 0.3704, 0.041], ["As", 0.3789, 0.1366, 0.0463], ["As", 0.116, 0.8759, 0.047], ["As", 0.3664, 0.6219, 0.0403], ["As", 0.6344, 0.3861, 0.039], ["As", 0.8645, 0.1199, 0.0378], ["As", 0.6261, 0.8806, 0.0382], ["As", 0.8751, 0.6283, 0.0382], ["Ga", 0.0165, 0.2216, 0.0022], ["Ga", 0.2425, 0.0095, 0.0159], ["Ga", 0.9808, 0.7819, 0.0026], ["Ga", 0.2675, 0.4693, 0.0023], ["Ga", 0.4901, 0.2718, 0.0051], ["Ga", 0.7664, 0.9764, 0.9926], ["Ga", 0.4581, 0.7872, 0.01], ["Ga", 0.7739, 0.4933, 0.9943], ["B", 0.5287, 0.7129, 0.578], ["O", 0.4676, 0.5484, 0.7491], ["Ti", 0.8692, 0.8483, 0.8524], ["O", 0.2905, 0.8152, 0.5453], ["O", 0.7537, 0.4652, 0.4764], ["O", 0.7538, 0.8707, 0.8876], ["O", 0.1989, 0.1748, 0.707], ["O", 0.3949, 0.7614, 0.7862], ["B", 0.165, 0.2269, 0.4807], ["Ti", 0.4208, 0.6159, 0.4818], ["Ti", 0.5351, 0.5856, 0.7941], ["B", 0.6961, 0.3847, 0.8214], ["B", 0.207, 0.8645, 0.5214], ["Ti", 0.9409, 0.1541, 0.8789], ["B", 0.5687, 0.0011, 0.8134], ["O", 0.2489, 0.8993, 0.4858], ["O", 0.0961, 0.6379, 0.907], ["B", 0.9046, 0.3644, 0.8317], ["B", 0.9076, 0.0139, 0.713], ["Ti", 0.5347, 0.2785, 0.8805], ["O", 0.4079, 0.6951, 0.5848], ["O", 0.859, 0.8737, 0.4247], ["Ti", 0.1608, 0.4728, 0.5158], ["O", 0.5791, 0.1396, 0.9094], ["O", 0.0728, 0.5204, 0.4508], ["O", 0.0137, 0.5013, 0.5334], ["O", 0.3653, 0.8406, 0.7074], ["O", 0.8121, 0.1652, 0.9062], ["B", 0.9389, 0.349, 0.9457], ["O", 0.053, 0.4819, 0.7779], ["O", 0.6534, 0.0498, 0.6869], ["O", 0.669, 0.5598, 0.9618], ["B", 0.7836, 0.3784, 0.4525], ["B", 0.9408, 0.5771, 0.5527], ["O", 0.0114, 0.2479, 0.9494], ["Ti", 0.4432, 0.7268, 0.8904], ["O", 0.2158, 0.2027, 0.4475], ["O", 0.3652, 0.0489, 0.6974], ["O", 0.7565, 0.0758, 0.5768], ["O", 0.3882, 0.4767, 0.6233], ["O", 0.1201, 0.762, 0.664], ["B", 0.153, 0.4162, 0.7736], ["O", 0.4248, 0.2573, 0.8449], ["Ti", 0.7123, 0.9121, 0.5683], ["O", 0.923, 0.6261, 0.9411], ["B", 0.5946, 0.9916, 0.6588], ["O", 0.2838, 0.0018, 0.9346], ["Ti", 0.0084, 0.8627, 0.7747], ["Ti", 0.6251, 0.1489, 0.4768], ["B", 0.7265, 0.0834, 0.6132], ["O", 0.3938, 0.502, 0.689], ["O", 0.16, 0.8322, 0.8923], ["O", 0.2772, 0.6173, 0.7323], ["B", 0.3783, 0.5544, 0.7235], ["Ti", 0.8975, 0.5581, 0.8933], ["Ti", 0.1683, 0.1191, 0.9351], ["O", 0.935, 0.9806, 0.7489], ["O", 0.1723, 0.693, 0.4285], ["Ti", 0.313, 0.3932, 0.9259], ["O", 0.2549, 0.4315, 0.8787], ["Ti", 0.2878, 0.7702, 0.7456], ["Ti", 0.3461, 0.155, 0.8143], ["Ti", 0.1631, 0.9474, 0.8547], ["O", 0.1543, 0.6289, 0.8274], ["O", 0.6443, 0.7056, 0.794], ["O", 0.2888, 0.1926, 0.768], ["O", 0.1919, 0.3274, 0.5018], ["O", 0.9213, 0.6938, 0.8573], ["O", 0.4171, 0.8351, 0.9292], ["O", 0.2553, 0.5051, 0.5556], ["B", 0.3054, 0.7612, 0.5791], ["B", 0.6572, 0.5841, 0.9244], ["Ti", 0.0092, 0.5991, 0.8106], ["O", 0.5071, 0.571, 0.4434], ["O", 0.3767, 0.3785, 0.4208], ["O", 0.5703, 0.1618, 0.9782], ["B", 0.544, 0.3144, 0.5383], ["O", 0.6595, 0.3382, 0.8555], ["Ti", 0.068, 0.9117, 0.6531], ["B", 0.3421, 0.8563, 0.4659], ["B", 0.4102, 0.9386, 0.6908], ["O", 0.5376, 0.0787, 0.4425], ["O", 0.5396, 0.2245, 0.512], ["O", 0.4773, 0.5483, 0.5233], ["O", 0.2459, 0.4275, 0.7986], ["O", 0.6447, 0.3795, 0.5427], ["O", 0.1373, 0.1031, 0.9877], ["O", 0.3532, 0.8869, 0.4265], ["O", 0.4348, 0.5744, 0.8356], ["O", 0.8118, 0.8327, 0.5933], ["O", 0.5763, 0.8161, 0.5676], ["O", 0.6852, 0.0161, 0.9478], ["B", 0.7309, 0.5886, 0.4701], ["O", 0.6267, 0.4568, 0.8006], ["B", 0.8178, 0.9992, 0.5038], ["O", 0.9418, 0.9456, 0.6827], ["O", 0.2486, 0.5787, 0.4801], ["O", 0.935, 0.4067, 0.9125], ["O", 0.03, 0.9025, 0.8267], ["O", 0.2535, 0.2422, 0.9255], ["O", 0.4201, 0.7775, 0.4801], ["O", 0.5564, 0.6404, 0.9118], ["B", 0.218, 0.2357, 0.7401], ["O", 0.6318, 0.0418, 0.844], ["O", 0.4744, 0.382, 0.9126], ["O", 0.0921, 0.8764, 0.5299], ["O", 0.7496, 0.6352, 0.4363], ["O", 0.8793, 0.3778, 0.9785], ["B", 0.0381, 0.663, 0.9408], ["O", 0.2743, 0.8721, 0.827], ["O", 0.0781, 0.1577, 0.4963], ["O", 0.4614, 0.0484, 0.8047], ["O", 0.2523, 0.6072, 0.6526], ["O", 0.0731, 0.0644, 0.8958], ["O", 0.2923, 0.668, 0.8869], ["O", 0.6992, 0.0262, 0.501], ["O", 0.4474, 0.3414, 0.5597], ["O", 0.9356, 0.4781, 0.8431], ["O", 0.8071, 0.3552, 0.8091], ["Ti", 0.7224, 0.0315, 0.8871], ["O", 0.9666, 0.2686, 0.8434], ["B", 0.6794, 0.8189, 0.7971], ["O", 0.2249, 0.7662, 0.6074], ["O", 0.2307, 0.0907, 0.8427], ["O", 0.741, 0.5585, 0.8972], ["Ti", 0.9667, 0.8433, 0.5635], ["B", 0.2018, 0.7087, 0.6415], ["Ti", 0.6769, 0.5379, 0.5429], ["O", 0.6359, 0.0004, 0.6219], ["O", 0.8684, 0.0276, 0.8567], ["O", 0.6917, 0.642, 0.5023], ["O", 0.0895, 0.7222, 0.9693], ["O", 0.588, 0.6063, 0.5823], ["O", 0.897, 0.0663, 0.486], ["O", 0.7943, 0.8443, 0.8078], ["B", 0.1819, 0.715, 0.8946], ["O", 0.0556, 0.0304, 0.4434], ["O", 0.3778, 0.3619, 0.9832], ["O", 0.2319, 0.5013, 0.9533], ["O", 0.5009, 0.922, 0.6658], ["O", 0.8829, 0.8813, 0.9786], ["B", 0.1637, 0.5999, 0.4511], ["O", 0.1852, 0.012, 0.6659], ["O", 0.3513, 0.8996, 0.9885], ["B", 0.7581, 0.1067, 0.6785], ["O", 0.983, 0.6847, 0.5639], ["B", 0.3791, 0.819, 0.82], ["O", 0.841, 0.9068, 0.5283], ["B", 0.0144, 0.0788, 0.4752], ["B", 0.6077, 0.1112, 0.9466], ["Ti", 0.4066, 0.4921, 0.5725], ["O", 0.1537, 0.8518, 0.7542], ["B", 0.3442, 0.5298, 0.6547], ["O", 0.4647, 0.8156, 0.8481], ["B", 0.2494, 0.0787, 0.6908], ["O", 0.8409, 0.113, 0.7063], ["O", 0.7235, 0.2688, 0.4504], ["Ti", 0.2782, 0.5248, 0.8392], ["O", 0.8655, 0.3837, 0.4232], ["O", 0.6051, 0.9112, 0.7902], ["B", 0.3493, 0.9125, 0.9486], ["O", 0.9641, 0.7117, 0.7758], ["O", 0.156, 0.338, 0.7439], ["O", 0.8269, 0.5443, 0.5596], ["O", 0.7776, 0.1461, 0.642], ["O", 0.025, 0.9209, 0.6038]]}, "structure_after_r2scan": {"lattice_angstrom": [[11.336, 0.0, 0.0], [0.0, 11.336, 0.0], [0.0, 0.0, 35.157]], "sites_fractional": [["Ga", 0.9742, 0.9562, 0.4042], ["Ga", 0.2751, 0.2651, 0.4043], ["Ga", 0.9902, 0.4893, 0.4051], ["Ga", 0.2634, 0.7783, 0.3935], ["Ga", 0.4791, 0.9895, 0.4032], ["Ga", 0.77, 0.262, 0.3929], ["Ga", 0.4732, 0.4842, 0.4028], ["Ga", 0.7725, 0.7521, 0.4053], ["As", 0.124, 0.3699, 0.3656], ["As", 0.375, 0.1258, 0.3622], ["As", 0.1197, 0.8835, 0.3583], ["As", 0.378, 0.6285, 0.3609], ["As", 0.6227, 0.3821, 0.3627], ["As", 0.8807, 0.1126, 0.3628], ["As", 0.6223, 0.867, 0.3675], ["As", 0.8839, 0.6253, 0.3625], ["Ga", 0.0013, 0.2491, 0.323], ["Ga", 0.2512, 0.0055, 0.3212], ["Ga", 0.0029, 0.7484, 0.321], ["Ga", 0.2453, 0.4992, 0.3236], ["Ga", 0.5014, 0.2496, 0.3224], ["Ga", 0.743, 0.9955, 0.3239], ["Ga", 0.5039, 0.752, 0.3222], ["Ga", 0.7535, 0.5039, 0.3226], ["As", 0.125, 0.125, 0.2821], ["As", 0.375, 0.375, 0.2821], ["As", 0.125, 0.625, 0.2821], ["As", 0.375, 0.875, 0.2821], ["As", 0.625, 0.125, 0.2821], ["As", 0.875, 0.375, 0.2821], ["As", 0.625, 0.625, 0.2821], ["As", 0.875, 0.875, 0.2821], ["Ga", 0.0, 0.0, 0.2418], ["Ga", 0.25, 0.25, 0.2418], ["Ga", 0.0, 0.5, 0.2418], ["Ga", 0.25, 0.75, 0.2418], ["Ga", 0.5, 0.0, 0.2418], ["Ga", 0.75, 0.25, 0.2418], ["Ga", 0.5, 0.5, 0.2418], ["Ga", 0.75, 0.75, 0.2418], ["As", 0.125, 0.375, 0.2015], ["As", 0.375, 0.125, 0.2015], ["As", 0.125, 0.875, 0.2015], ["As", 0.375, 0.625, 0.2015], ["As", 0.625, 0.375, 0.2015], ["As", 0.875, 0.125, 0.2015], ["As", 0.625, 0.875, 0.2015], ["As", 0.875, 0.625, 0.2015], ["Ga", 0.0, 0.25, 0.1612], ["Ga", 0.25, 0.0, 0.1612], ["Ga", 0.0, 0.75, 0.1612], ["Ga", 0.25, 0.5, 0.1612], ["Ga", 0.5, 0.25, 0.1612], ["Ga", 0.75, 0.0, 0.1612], ["Ga", 0.5, 0.75, 0.1612], ["Ga", 0.75, 0.5, 0.1612], ["As", 0.125, 0.125, 0.1209], ["As", 0.375, 0.375, 0.1209], ["As", 0.125, 0.625, 0.1209], ["As", 0.375, 0.875, 0.1209], ["As", 0.625, 0.125, 0.1209], ["As", 0.875, 0.375, 0.1209], ["As", 0.625, 0.625, 0.1209], ["As", 0.875, 0.875, 0.1209], ["Ga", 0.9935, 0.0048, 0.0815], ["Ga", 0.2473, 0.2529, 0.0824], ["Ga", 0.998, 0.502, 0.0793], ["Ga", 0.2482, 0.7484, 0.0821], ["Ga", 0.5024, 0.001, 0.0813], ["Ga", 0.7491, 0.2514, 0.079], ["Ga", 0.5061, 0.5002, 0.0797], ["Ga", 0.7489, 0.7462, 0.079], ["As", 0.1251, 0.3719, 0.0399], ["As", 0.3796, 0.1328, 0.045], ["As", 0.1178, 0.8725, 0.0459], ["As", 0.3699, 0.6221, 0.0395], ["As", 0.6348, 0.3831, 0.0383], ["As", 0.8669, 0.1185, 0.0373], ["As", 0.6285, 0.8817, 0.0372], ["As", 0.8757, 0.626, 0.0377], ["Ga", 0.0196, 0.2222, 0.0029], ["Ga", 0.2433, 0.0061, 0.014], ["Ga", 0.9832, 0.777, 0.0016], ["Ga", 0.2747, 0.4687, 0.0009], ["Ga", 0.4926, 0.2654, 0.0041], ["Ga", 0.772, 0.9749, 0.9916], ["Ga", 0.4599, 0.7887, 0.009], ["Ga", 0.7728, 0.4914, 0.9938], ["B", 0.5418, 0.7549, 0.5775], ["O", 0.4714, 0.5419, 0.7432], ["Ti", 0.8756, 0.8425, 0.8502], ["O", 0.3101, 0.8377, 0.5455], ["O", 0.7496, 0.4553, 0.4756], ["O", 0.7691, 0.8702, 0.8876], ["O", 0.197, 0.1786, 0.7052], ["O", 0.3973, 0.768, 0.7821], ["B", 0.1665, 0.2192, 0.4767], ["Ti", 0.4155, 0.6216, 0.4845], ["Ti", 0.5419, 0.574, 0.7881], ["B", 0.7029, 0.378, 0.8174], ["B", 0.2201, 0.8727, 0.5218], ["Ti", 0.9468, 0.1463, 0.8715], ["B", 0.5731, 0.9941, 0.8108], ["O", 0.2545, 0.9037, 0.4848], ["O", 0.109, 0.6349, 0.9064], ["B", 0.9123, 0.3624, 0.8284], ["B", 0.91, 0.0011, 0.7149], ["Ti", 0.5421, 0.2752, 0.8778], ["O", 0.429, 0.7469, 0.5923], ["O", 0.8621, 0.8662, 0.4251], ["Ti", 0.1389, 0.4718, 0.508], ["O", 0.59, 0.1391, 0.9071], ["O", 0.0732, 0.5265, 0.451], ["O", 0.9924, 0.4911, 0.5267], ["O", 0.3926, 0.8474, 0.701], ["O", 0.8234, 0.1614, 0.9012], ["B", 0.9385, 0.3456, 0.9449], ["O", 0.0582, 0.4812, 0.7782], ["O", 0.6483, 0.0561, 0.681], ["O", 0.6696, 0.562, 0.9612], ["B", 0.7848, 0.3729, 0.4512], ["B", 0.9338, 0.5706, 0.5496], ["O", 0.0144, 0.2482, 0.9501], ["Ti", 0.4512, 0.7379, 0.8896], ["O", 0.2284, 0.1871, 0.4463], ["O", 0.3616, 0.0537, 0.6941], ["O", 0.7961, 0.0782, 0.5758], ["O", 0.3915, 0.4767, 0.6153], ["O", 0.1338, 0.7662, 0.6639], ["B", 0.1592, 0.4184, 0.7724], ["O", 0.4299, 0.2519, 0.8427], ["Ti", 0.7267, 0.9272, 0.5608], ["O", 0.9304, 0.6214, 0.9383], ["B", 0.5939, 0.0082, 0.6498], ["O", 0.2821, 0.0089, 0.9338], ["Ti", 0.0365, 0.8637, 0.7742], ["Ti", 0.6377, 0.1437, 0.4761], ["B", 0.7558, 0.0826, 0.6112], ["O", 0.4056, 0.51, 0.6807], ["O", 0.1714, 0.8298, 0.8938], ["O", 0.2905, 0.6263, 0.7244], ["B", 0.388, 0.558, 0.7159], ["Ti", 0.8965, 0.5509, 0.892], ["Ti", 0.1638, 0.1244, 0.9346], ["O", 0.9465, 0.973, 0.7508], ["O", 0.1676, 0.6974, 0.4259], ["Ti", 0.3227, 0.3921, 0.925], ["O", 0.2694, 0.431, 0.8771], ["Ti", 0.3077, 0.7781, 0.7386], ["Ti", 0.3514, 0.1495, 0.8119], ["Ti", 0.1729, 0.9432, 0.8559], ["O", 0.162, 0.6277, 0.8274], ["O", 0.6422, 0.6997, 0.7865], ["O", 0.2889, 0.1922, 0.7664], ["O", 0.179, 0.3304, 0.4929], ["O", 0.9298, 0.689, 0.8567], ["O", 0.425, 0.8539, 0.9247], ["O", 0.2278, 0.4913, 0.5508], ["B", 0.324, 0.7932, 0.5813], ["B", 0.6582, 0.5853, 0.9238], ["Ti", 0.0173, 0.6, 0.8108], ["O", 0.5012, 0.5566, 0.4493], ["O", 0.3714, 0.3789, 0.4201], ["O", 0.5724, 0.1576, 0.9759], ["B", 0.5344, 0.315, 0.5375], ["O", 0.6654, 0.3353, 0.8518], ["Ti", 0.0697, 0.9108, 0.6521], ["B", 0.3442, 0.861, 0.4638], ["B", 0.4147, 0.9509, 0.6831], ["O", 0.546, 0.0752, 0.4427], ["O", 0.5712, 0.2292, 0.5122], ["O", 0.4548, 0.5669, 0.5314], ["O", 0.2537, 0.4298, 0.7965], ["O", 0.6093, 0.3979, 0.5516], ["O", 0.1376, 0.103, 0.9873], ["O", 0.3538, 0.8918, 0.4246], ["O", 0.4426, 0.5684, 0.829], ["O", 0.8128, 0.8281, 0.5847], ["O", 0.5819, 0.8529, 0.5593], ["O", 0.6967, 0.018, 0.9458], ["B", 0.7229, 0.5776, 0.471], ["O", 0.6329, 0.4455, 0.7951], ["B", 0.8313, 0.9969, 0.4992], ["O", 0.9482, 0.9357, 0.6845], ["O", 0.2465, 0.5884, 0.4791], ["O", 0.9331, 0.4001, 0.9109], ["O", 0.0413, 0.899, 0.827], ["O", 0.2511, 0.2456, 0.9245], ["O", 0.4228, 0.7789, 0.4765], ["O", 0.5597, 0.6456, 0.9111], ["B", 0.2201, 0.2382, 0.7383], ["O", 0.6334, 0.0318, 0.8423], ["O", 0.4845, 0.3766, 0.9109], ["O", 0.1057, 0.8757, 0.5311], ["O", 0.7415, 0.6298, 0.4378], ["O", 0.8777, 0.3763, 0.9773], ["B", 0.0458, 0.6587, 0.9393], ["O", 0.2827, 0.8652, 0.8285], ["O", 0.0809, 0.1505, 0.4934], ["O", 0.4647, 0.0407, 0.8024], ["O", 0.2623, 0.6137, 0.6445], ["O", 0.0751, 0.0641, 0.8935], ["O", 0.3056, 0.6684, 0.8855], ["O", 0.7106, 0.0201, 0.5021], ["O", 0.4174, 0.3177, 0.5474], ["O", 0.9373, 0.4761, 0.8413], ["O", 0.815, 0.3503, 0.8059], ["Ti", 0.7298, 0.029, 0.8843], ["O", 0.9785, 0.2682, 0.8388], ["B", 0.6795, 0.8108, 0.7937], ["O", 0.2317, 0.7874, 0.6063], ["O", 0.2386, 0.0853, 0.8409], ["O", 0.7402, 0.5552, 0.8964], ["Ti", 0.9736, 0.8362, 0.5607], ["B", 0.2124, 0.7202, 0.6386], ["Ti", 0.6708, 0.5515, 0.5496], ["O", 0.6503, 0.0158, 0.615], ["O", 0.8691, 0.0238, 0.8499], ["O", 0.68, 0.6282, 0.5035], ["O", 0.0931, 0.7164, 0.9688], ["O", 0.6108, 0.6561, 0.5826], ["O", 0.898, 0.0681, 0.4779], ["O", 0.791, 0.8266, 0.8085], ["B", 0.1942, 0.7124, 0.8947], ["O", 0.0648, 0.0212, 0.4403], ["O", 0.383, 0.359, 0.9818], ["O", 0.2453, 0.5036, 0.9514], ["O", 0.4909, 0.9509, 0.6526], ["O", 0.8871, 0.8783, 0.9777], ["B", 0.1638, 0.6081, 0.4497], ["O", 0.1811, 0.0196, 0.6625], ["O", 0.3532, 0.8983, 0.9857], ["B", 0.763, 0.0956, 0.678], ["O", 0.9866, 0.6764, 0.5578], ["B", 0.3864, 0.8165, 0.8175], ["O", 0.8642, 0.9073, 0.5227], ["B", 0.0195, 0.0742, 0.4707], ["B", 0.6159, 0.1103, 0.9446], ["Ti", 0.3773, 0.4644, 0.5644], ["O", 0.1772, 0.8616, 0.7499], ["B", 0.3525, 0.5357, 0.6468], ["O", 0.477, 0.8085, 0.8439], ["B", 0.2465, 0.0838, 0.6879], ["O", 0.8314, 0.091, 0.7097], ["O", 0.7286, 0.2613, 0.4482], ["Ti", 0.2883, 0.5234, 0.8373], ["O", 0.8672, 0.3821, 0.4221], ["O", 0.6119, 0.9079, 0.7865], ["B", 0.352, 0.9211, 0.9464], ["O", 0.9837, 0.7174, 0.7756], ["O", 0.1631, 0.3435, 0.7419], ["O", 0.8243, 0.5422, 0.5624], ["O", 0.8065, 0.1298, 0.6431], ["O", 0.0198, 0.9109, 0.6036]]}, "definitions": "The barrier for holes is the channel's valence edge less the insulator's, and that for electrons is the insulator's conduction edge less the channel's. By our own rule, the glass's valence edge passes over one filled level for every 20 anions, which in oxides usually puts it 0.2 to 0.7 eV under the highest, and with nitrogen can put it further. Its conduction edge passes over up to as many empty levels that are spread over fewer than ten atoms.", "run_times": ["r²SCAN and HSE06 on the channel's crystal in our DFT code (8 atoms): 46 s on 16 vCPUs (Intel Xeon).", "melt, quench and vibrations of the glass with PET-MAD, 6 runs (116 atoms): 2,432 to 7,744 s each on 4 vCPUs (AMD EPYC).", "r²SCAN relaxation of the glass in our DFT code, 6 runs (116 atoms): 230 to 611 s each on 16 vCPUs (AMD EPYC, Intel Xeon).", "levels of the glass in our DFT code, once with HSE06 and twice with dielectric-dependent PBE0, 6 runs (116 atoms): 297 to 753 s each on 16 vCPUs (AMD EPYC, Intel Xeon).", "melt and quench of the insulator on the channel with PET-MAD, 10 runs (254 atoms): 1,194 to 2,046 s each on 16 vCPUs (AMD EPYC, Intel Xeon).", "r²SCAN relaxation of the stack in our DFT code, 10 runs (254 atoms): 349 to 674 s each on 16 vCPUs (AMD EPYC, Intel Xeon)."]}